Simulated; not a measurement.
{"formula": "Ag5Au6Ge", "space_group": "Immm", "property": "electric field gradients and quadrupole couplings", "method": {"name": "r²SCAN", "program": "dft", "known_error": "These runs use's own PAW data, which differ from the ground state's."}, "notes": ["The gradients are for atoms at rest. Vzz is the tensor's principal value of largest size. A coupling is the size of eQVzz/h, for the isotope's tabulated quadrupole moment Q (Stone, IAEA, INDC(NDS)-0833, 2021). A site's number counts its element's sites in the structure's order.", "Spin–orbit coupling is left out, which can move the gradients at and beside Au. In our tests it moved some heavy elements' by next to nothing, and Bi's in Bi₂Se₃ by over half."], "caution": "Some of these results are doubtful; see the notes after them.", "structure": {"cell": {"a": 4.152, "b": 8.13, "c": 12.395}, "sites": [["Ag", "2a", 0, 0, 0], ["Ag", "4i", 0, 0, 0.3281], ["Ag", "4j", 0.5, 0, 0.1629], ["Au", "4h", 0, 0.2436, 0.5], ["Au", "8l", 0, 0.2527, 0.1661], ["Ge", "2d", 0.5, 0, 0.5]], "relaxed_in": "r²SCAN", "starting_structure": "a calculated one from the Alexandria database"}, "values": {"sites": {"Ag1": {"Vzz_1e21_V_per_m2": -1.06, "asymmetry": 0.74}, "Ag2": {"Vzz_1e21_V_per_m2": -3.2, "asymmetry": 0.02}, "Ag3": {"Vzz_1e21_V_per_m2": -1.52, "asymmetry": 0.54}, "Au1": {"Vzz_1e21_V_per_m2": 6.37, "asymmetry": 0.99, "isotope": "197Au", "quadrupole_coupling_size_MHz": 84.2, "highest_NQR_line_MHz": 48.5}, "Au2": {"Vzz_1e21_V_per_m2": 4.98, "asymmetry": 0.71, "Vzz_axis": "at 33° to its shortest bond (to Ag)", "isotope": "197Au", "quadrupole_coupling_size_MHz": 65.9, "highest_NQR_line_MHz": 35.6}, "Ge": {"Vzz_1e21_V_per_m2": 0.69, "asymmetry": 0.08, "isotope": "73Ge", "quadrupole_coupling_size_MHz": 3.29, "highest_NQR_line_MHz": 0.547}}}, "ground_state": {"method": "r²SCAN", "program": "dft", "energy_above_hull_meV_per_atom": 56, "magnetic_order": "none"}, "notes_on_the_results": {"notes": ["At Au2, a coarser mesh of k-points changes the gradient by 6%.", "By Löwdin's projections in the DFT code, Au1's d orbitals hold 9.75 electrons, and dxy + dx²−y² − (dxz + dyz)/2 − dz² is 0.00, with z along the axis of Vzz; Au2's d orbitals hold 9.77 electrons, and dxy + dx²−y² − (dxz + dyz)/2 − dz² is +0.01, with z along the axis of Vzz. These counts move charge from anions to cations, so they compare only between sites with like neighbours, and to about 0.03 electron. A positive imbalance makes Vzz more positive, but uneven p orbitals, which aren't counted, often outweigh it.", "The gradient at Au1 and Au2 is less sure than the known error says. Those of linear gold(I) were 11 to 38% too small, and those of square-planar gold(III) up to 1.9 mm/s off, most of all where the measured one is near zero.", "At Ag1, Ag2, Ag3 and Ge, a coarser mesh of k-points may change the gradient by up to a quarter, or by 0.04 × 10²¹ V/m² where it is small.", "Where the asymmetry is near 1, Vzz's sign and axis say little."]}, "run_times": {"this_property": ["r²SCAN single point with electric field gradients (12 atoms, 1,080 k-points): 2.9 min on 4 vCPUs (Intel Xeon).", "r²SCAN single point with electric field gradients on a coarser k-mesh as a check (12 atoms, 432 k-points): 30 s on 4 vCPUs (Intel Xeon).", "r²SCAN single point (12 atoms, 432 k-points): 16 s on 16 vCPUs (AMD EPYC).", "Together these used 18 vCPU-minutes."]}}